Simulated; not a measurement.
{"step": "Al(N(CH3)2)2* + TiCl4* → Al(N(CH3)2)2Cl* + TiCl3*", "face": "Al₃Ti(110)", "about": "Part of a network of reactions for the thermal atomic layer deposition of Al3Ti on itself. The slab was cut from the crystal at rev-vdW-DF2's lattice (a = 3.833, c = 8.610 Å), and is 8.1 Å thick, with its lowest 57% of atoms held and Al outermost. In rev-vdW-DF2 it had the lowest surface energy of 23 endings of 9 low-index faces that aren't polar, each in its smallest cell, at chemical potentials midway between those of the film's equilibria with its two neighbouring solids. In rev-vdW-DF2's tests of this slab with Cl, CO and an adatom, a finer k-mesh than the energies' moved an energy of adsorption by up to 0.03 eV (1.9%), a wider cell (where the site was the same) by 0.007 eV (0.5%), and more held layers by 0.07 eV (4.5%), where the percentages are of those energies' mean size.", "method": "Plane-wave PAW DFT in our DFT code. rev-vdW-DF2 made the structures and vibrations, from starts that learned potentials proposed, and r²SCAN+rVV10, optB88-vdW and RPBE are single points on those structures. optB88-vdW is close kin to rev-vdW-DF2, so their agreement shows little, and RPBE has no dispersion, so it binds large fragments too weakly. A star marks what is adsorbed. Each fragment is alone in its cell on a clean face, where a film that grows is crowded and rough. Energies are electronic, with no zero-point energy unless they say so. The slab is Al88Ti24, with its lowest 64 atoms held, in a cell of 1.87 nm² by 25 Å, with a dipole correction. Its k-mesh is 2×2 shifted for structures and 2×2 shifted for energies, which are extrapolated from a Gaussian smearing of 0.2 eV. Each energy had a search for lower electronic states. rev-vdW-DF2's also tested for a magnet, and the other methods have spin only where it found one. Wavenumbers are with the slab held still, so by the reduced mass the stretch of a bond to one of its atoms is too low, by up to about half where that atom is much the lighter. Reactants and products are each at their lowest found, and apart, from runs that aren't among those timed here. For a metal complex that any cycle doses, a whole silane, H2, O2, O3 and N2O, that is only among the forms in which it lands from the gas. Atoms count as bonded within 1.22 times the sum of their covalent radii plus 0.1 Å, and hollows of different stacking aren't told apart.", "search": "The learned potential PET-MAD began 18 scans and 40 guesses with the bonds half made, and refined the lowest, which it also tried at 24 other places. Another learned potential climbed from 32 copies of the lowest tops. DFT tried 4 of the lowest paths, and a lower one may exist. Moves between sites and conformers are taken to be faster than the step. One calculator jumped between all these structures, which is the likely cause of any warning on its trajectory's energy.", "known_errors": ["Against 15 barriers of small molecules on Ru, Rh, Ir and NiAl, derived from measurements (three are those of functionals that match molecular beams, one of them RPBE), the mean absolute error was 0.41 eV (46% of the mean size) in rev-vdW-DF2, 0.50 (55%) in r²SCAN+rVV10, 0.35 (39%) in optB88-vdW and 0.16 (18%) in RPBE. On average rev-vdW-DF2 put the 7 from the gas 0.56 eV (77%) too low, the 5 splittings on the surface 0.29 eV (31%) too low and the 3 recombinations 0.28 eV (22%) too high. In rev-vdW-DF2, 29 differences between them of over 0.2 eV (0.87 on average) were 58% off, and 86% had the right sign. So rev-vdW-DF2 missed our pass mark (0.2 eV and 25%, with differences under 50% off and 85% right in sign). RPBE met it. Trends between faces are barely tested. No measured case had a halogen, a precursor or a large ligand, or was on Mo or a silicide.", "In all 26 whole reactions that were checked against tabulated enthalpies (of metal halides, carbonyls and RuO₄), all four methods put the way from the gaseous precursor to the film too far uphill, by a mean 1.6 to 1.9 eV a molecule (47% to 57% of the mean size). Their spread doesn't show this error, and how it's shared among the steps is unknown.", "A random 162 steps were searched again on PET-MAD alone, about three times as hard and from another seed. In rev-vdW-DF2 its top was over 0.1 eV lower (about 14% of a typical barrier) in 24, and that much higher in 11. Only 10 of the lower ones were converged saddles that lead to the products, and those were at most 0.5 eV lower.", "As a test of the program alone, VASP made r²SCAN+rVV10 single points on the same structures for 1099 steps of smaller fragments without spin. Its barriers differed from our DFT code's by a mean 0.004 eV (0.6% of their mean size), and by at most 0.03."], "outcome": "The top is a saddle that was converged on DFT's forces, with a negative curvature along its mode. DFT relaxations from its two sides gave the structures before and after it. Those could stop at 0.05 eV/Å, so either may be a shelf and no true minimum.", "top_above_the_reactants_eV": {"rev-vdW-DF2": 0.71, "r²SCAN+rVV10": 0.79, "optB88-vdW": 0.68, "RPBE": 0.92, "range": "0.24 eV, 31% of their mean size (0.11 eV without RPBE)"}, "reaction_energy_eV": {"rev-vdW-DF2": 0.08, "r²SCAN+rVV10": -0.06, "optB88-vdW": 0.04, "RPBE": 0.08, "range": "0.14 eV, of values near zero (0.14 eV without RPBE)", "signs": "differ"}, "rates": {"about": "By transition-state theory, at kT/h over the highest in free energy of the top and the two sides, with no tunnelling, diffusion or count of equivalent paths. Where two fragments meet, a constant is per site, and is to be multiplied by both coverages. The adsorbate's atoms vibrate harmonically on a rigid slab, with imaginary modes and those under 50 cm⁻¹ raised to that, which understates the entropy of what is loosely bound.", "°C": [200, 300, 400], "forward": {"rev-vdW-DF2_zero_point_change_to_the_top_eV": 0.0, "rev-vdW-DF2_prefactor_over_the_top_at_300_°C_per_s": "4.9e+12", "log10_rate_constant_per_s": {"rev-vdW-DF2": [5.2, 6.5, 7.4], "r²SCAN+rVV10": [4.3, 5.8, 6.8], "optB88-vdW": [5.5, 6.7, 7.6], "RPBE": [2.9, 4.6, 5.8], "range": [2.6, 2.1, 1.8], "range_without_RPBE": [1.2, 0.9, 0.8]}}, "backward": {"rev-vdW-DF2_zero_point_change_to_the_top_eV": -0.03, "rev-vdW-DF2_prefactor_over_the_top_at_300_°C_per_s": "3.4e+12", "log10_rate_constant_per_s": {"rev-vdW-DF2": [6.1, 7.2, 8.1], "r²SCAN+rVV10": [3.6, 5.2, 6.3], "optB88-vdW": [5.9, 7.1, 7.9], "RPBE": [3.8, 5.4, 6.5], "range": [2.5, 2.0, 1.8], "range_without_RPBE": [2.5, 2.0, 1.8]}}}, "in_rev-vdW-DF2": {"apart": {"Al(N(CH3)2)2*": "Al to 4 Al and 1 Ti; N to 1 Al (×2)", "TiCl4*": "Ti to 4 Al and 1 Ti; Cl to 1 Al (×4)", "Al(N(CH3)2)2Cl*": "Al to 4 Al and 1 Ti; N to 1 Al (×2)", "TiCl3*": "Ti to 4 Al and 1 Ti; Cl to 1 Al (×3)"}, "along_the_path": {"before": {"eV_against_the_top_on_the_structures_mesh": -0.66, "parting_Ti20–Cl21_Å": 2.44, "forming_Al1–Cl21_Å": 4.81, "bonded": "Al to 3 Al and 1 Ti; N to 1 Al (×2); Ti to 4 Al and 1 Ti; Cl to 1 Al (×4)"}, "top": {"eV_against_the_top_on_the_structures_mesh": 0.0, "parting_Ti20–Cl21_Å": 2.57, "forming_Al1–Cl21_Å": 2.87, "bonded": "Al to 4 Al and 1 Ti; N to 1 Al (×2); Ti to 3 Al and 1 Ti; Cl to 2 Al; Cl to 1 Al (×2)"}, "after": {"eV_against_the_top_on_the_structures_mesh": -0.55, "parting_Ti20–Cl21_Å": 4.5, "forming_Al1–Cl21_Å": 2.18, "bonded": "Al to 3 Al and 1 Ti; N to 1 Al (×2); Ti to 4 Al and 1 Ti; Cl to 1 Al (×3)"}}, "at_the_top": {"bonds_to_the_slab_Å": {"Al1–Ti(s)": [2.66], "Al1–Al(s)": [2.76, 2.8, 2.99, 3.1], "N6–Al(s)": [2.09], "N15–Al(s)": [2.06], "Ti20–Al(s)": [2.81, 2.92, 3.16], "Ti20–Ti(s)": [2.85], "Cl22–Al(s)": [2.59, 2.78], "Cl23–Al(s)": [2.32], "Cl24–Al(s)": [2.46]}, "own_bonds_Å": {"Al1–N6": 1.99, "C2–N6": 1.49, "N6–C7": 1.48, "Al1–N15": 1.99, "C11–N15": 1.48, "N15–C16": 1.48, "Ti20–Cl21": 2.57, "Ti20–Cl22": 2.44, "Ti20–Cl23": 2.49, "Ti20–Cl24": 2.42}, "bader_charge_e": "not given, as its basins were doubtful", "work_function_eV": {"clean": 4.31, "with_it": 4.04}, "d_band_centre_of_the_bonded_atoms_when_clean_eV": 1.23, "moment_of_the_cell_μB": 0.21, "largest_move_of_a_slab_atom_Å": 0.2, "wavenumbers_cm-1": "83i 38 65 70 75 92 100 112 117 131 134 144 150 160 166 170 181 187 191 203 224 229 248 249 252 269 279 285 300 348 353 361 403 439 493 501 870 878 1009 1014 1071 1075 1079 1086 1131 1134 1191 1199 1382 1387 1402 1408 1411 1416 1425 1432 1440 1449 1456 1459 2887 2899 2901 2906 2949 2953 2960 2964 2965 2975 3002 3017", "structure_Å": "Al1 0.00 0.00 1.36; C2 -1.32 -2.16 2.79; H3 -0.96 -2.01 3.83; H4 -2.22 -2.80 2.82; H5 -0.52 -2.71 2.26; N6 -1.62 -0.85 2.15; C7 -2.59 -0.15 3.02; H8 -3.48 -0.79 3.17; H9 -2.92 0.78 2.56; H10 -2.15 0.07 4.01; C11 1.61 2.04 2.82; H12 1.83 3.12 2.88; H13 1.58 1.62 3.85; H14 2.45 1.55 2.30; N15 0.33 1.81 2.12; C16 -0.72 2.50 2.91; H17 -0.81 2.07 3.92; H18 -0.47 3.57 3.01; H19 -1.69 2.43 2.40; Ti20 3.80 -3.22 1.57; Cl21 2.31 -1.32 2.45; Cl22 5.72 -1.92 2.32; Cl23 1.81 -4.51 2.33; Cl24 4.90 -5.24 2.34; Ti(s) 0.12 -0.17 -1.29; Al(s) 2.51 0.66 -0.13; Al(s) -2.33 -1.02 0.20; Al(s) -0.20 -2.68 -0.19; Al(s) 0.39 2.46 0.16; Ti(s) 4.29 -3.51 -1.22; Al(s) 1.80 -4.44 0.02; Al(s) 4.62 -0.95 -0.05; Al(s) 4.15 -6.01 0.12; Al(s) 6.72 -2.72 0.06"}}, "notes": ["Whatever has over nine atoms other than H is in a wider cell than the rest. Each energy is taken against its own cell's clean slab."], "doubts": ["Some of these results are doubtful; see the notes after them."], "notes_on_the_results": {"doubts": ["TiCl3* has a moment in r²SCAN+rVV10 that differs from rev-vdW-DF2's by over 2 μB, so that energy may include the slab's own magnetism."]}, "run_times": ["a search for a fragment's poses with the learned potential PET-MAD (131 atoms): 1,146 s on 16 vCPUs (Intel Xeon).", "a search for a step's saddles with the learned potential PET-MAD (136 atoms): 1,539 s on 16 vCPUs (AMD EPYC).", "rev-vdW-DF2 search for a saddle and its ends in our DFT code, with the learned potential PET-MAD choosing the steps, 2 runs (136 atoms): 1,521 to 3,143 s each on 16 vCPUs (AMD EPYC).", "rev-vdW-DF2 relaxation of a slab in our DFT code (112 atoms): 39 s on 16 vCPUs (AMD EPYC).", "rev-vdW-DF2 single point on a slab in our DFT code, with a search for lower electronic states, 3 runs (112 to 136 atoms): 31 to 257 s each on 16 vCPUs (AMD EPYC).", "r²SCAN+rVV10 single point on a slab in our DFT code, with a search for lower electronic states, 2 runs (112 to 136 atoms): 267 to 1,040 s each on 16 vCPUs (AMD EPYC, Intel Xeon).", "optB88-vdW single point on a slab in our DFT code, with a search for lower electronic states, 2 runs (112 to 136 atoms): 34 to 194 s each on 16 vCPUs (AMD EPYC).", "RPBE single point on a slab in our DFT code, with a search for lower electronic states, 2 runs (112 to 136 atoms): 22 to 283 s each on 16 vCPUs (AMD EPYC, Intel Xeon).", "searches for saddles and their ends with a learned potential, and not DFT (136 atoms): 35 s on one shared H100.", "rev-vdW-DF2 force constants of an adsorbate by finite differences in our DFT code, 4 runs (136 atoms): 1,086 to 2,971 s each on 16 vCPUs (AMD EPYC, Intel Xeon)."]}